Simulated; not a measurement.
{"formula": "NaCaGeO3(OH)", "space_group": "P2_1", "property": "band gap under pressure", "method": {"name": "r²SCAN, from cells of slightly less and more volume with the shape and atoms relaxed, at 0 K", "program": "dft", "known_error": "In our tests of r²SCAN on nine mostly stiff crystals without moments, the gap's dE/d ln V was on average 1.0 eV from the measured one and its dE/dP 7 meV per GPa, though a soft crystal's error per GPa can be many times that."}, "notes": ["The remaining notes are on the crystal's structure and ground state.", "The gap in r²SCAN is typically 20 to 30% too narrow, by our tests."], "values": {"gap_slope_with_pressure_meV_per_GPa": 58.5, "gap_slope_with_log_volume_eV": -4.77, "least_direct_gap_slope_with_log_volume_eV": -4.97, "hydrostatic_bulk_modulus_GPa": 81.6}, "structure": {"cell": {"a": 5.549, "b": 7.113, "c": 5.576, "beta": 115.76}, "sites": [["Na", "2a", 0.1312, 0, 0.2403], ["Ca", "2a", 0.4959, 0.7502, 0.0072], ["Ge", "2a", 0.1535, 0.5116, 0.3759], ["O", "2a", 0.1906, 0.0011, 0.8134], ["O", "2a", 0.2614, 0.5025, 0.7202], ["O", "2a", 0.2952, 0.3042, 0.2929], ["O", "2a", 0.2948, 0.7029, 0.2874], ["H", "2a", 0.4606, 0.266, 0.4625]], "relaxed_in": "r²SCAN", "starting_structure": "a calculated one from the Open Quantum Materials Database"}, "ground_state": {"method": "r²SCAN", "program": "dft", "energy_above_hull_meV_per_atom": 0, "band_gap_eV": 4.54, "magnetic_order": "none"}, "notes_on_the_results": {"notes": ["With 2% less and more volume (steps of 0.02 in ln V), and the shape and atoms relaxed, the pressure changes by +1.71 and −1.56 GPa, which is a bulk modulus of 81.6 GPa. Each 1% of volume changes a by 0.34%, b by 0.31% and c by 0.41%, and the angles too.", "The r²SCAN gap changes by +92 meV when squeezed and by −98 meV when stretched, so dE/d ln V is −4.77 eV and dE/dP is 58.5 meV per GPa.", "The least direct gap changes by +100 meV when squeezed and by −98 meV when stretched, so its dE/d ln V is −4.97 eV and its dE/dP is 60.9 meV per GPa."]}, "run_times": {"this_property": ["r²SCAN relaxation in a fixed cell, 7 runs (16 atoms, 192 k-points): from 18 s (1 step) to 54 s (6 steps) on 16 vCPUs (Intel Xeon), summing to 4.0 min.", "r²SCAN single point with band energies, 3 runs (16 atoms, 48 k-points, bands at 68 k-points): 6 to 31 s each on 16 vCPUs, summing to 51 s.", "Together these used 78 vCPU-minutes."]}}